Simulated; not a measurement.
{"material": "LaCu4P3", "space_group": "P4/nmm (129)", "method": "Plane-wave PAW DFT in our DFT code, on a perfect, fully ordered crystal, which may really be disordered, or stable only at another pressure or temperature. The main method, r²SCAN, relaxed it at 0 K within its space group, and searched its primitive cell for a lower electronic or magnetic state. Its Fermi surface is in r²SCAN, PBEsol, LAK (the meta-GGA of Lebeda, Aschebrock and Kümmel), HSE06 and r²SCAN with spin–orbit coupling, all from that structure and any moments, with no further search. Spin–orbit coupling is left out unless it's named. The interpolated bands were cut into sheets at a row of energies, for a thermal mean at 295 K, and Chambers's formula was summed over the electrons' semiclassical orbits on them, without magnetic breakdown. Except in any section on phonons, the scattering isn't calculated. Every state is assumed to have either the same mean free path λ or the same relaxation time, whose size then cancels from the weak-field Hall coefficient. In r²SCAN, PBEsol, LAK, HSE06 and r²SCAN with spin–orbit coupling the sheets are the program's coarser ones, since the run with the usual ones failed. The Hall tensors for assumed scattering in r²SCAN, PBEsol, LAK, HSE06 and r²SCAN with spin–orbit coupling, at 295 K, and any bands' parts of them, come instead from further runs, in which our own code summed the weak-field limit of Chambers's formula over the sheets' triangles, with no orbits. Those sheets were cut at the usual accuracy, though in PBEsol, LAK, HSE06 and r²SCAN with spin–orbit coupling without the program's optional refinement.", "definitions": "The Hall tensor R is that of E = (R B) × J, and is negative for electrons. Its mean is a third of its trace. The Hall density is 1/|eR|, from that mean, and counts the carriers only for a single round pocket. ρλ is the resistivity times an equal path, and its mean is that of the mean conductivity. The Hall mobility is the size of the mean R over the mean resistivity, so in an anisotropic metal it mixes directions. It's left out where the anisotropy is extreme, or puts it above the mobility for every choice of axes. The ballistic conductance is per area of the named plane. x lies along a, y in the plane of a and b, and z at right angles to both.", "tests": "Our tests, as shares of a Hall tensor's largest component (or of 0.5e-10 m³/C, if that is more), for assumed scattering: in the main method, finer meshes and sheets moved about 4,000 metals' tensors at 0 K by a median 0.3%, about one in 100 by over 10%, and the worst by 56%. Our own sum over the triangles stands in for the orbits where the usual sheets failed, where ρλ differs over tenfold between directions, or where the tensors at 0 and 295 K lie very far apart. In PBEsol, VASP with BoltzTraP2 repeated 131 cells of up to 8 atoms within a median 2.5% for equal paths and 5% for equal times, though a tenth were over about 20% off, and the worst 73%. The finer settings moved the mean transverse magnetoresistance at 100 T nm by a median 0.3% of itself and up to 20%, where it's over 0.001%. HSE06's k-mesh is twice as coarse as the others', and neither it nor the phonons' meshes were tested.", "lab_check": "Our Hall coefficients missed their lab check, which was fixed beforehand for equal paths. In 15 nonmagnetic compounds at room temperature, two of them silicides and none an aluminide, the main method's differed from the measured ones by a median 59%, with one sign wrong, and 5 of 14 elements' signs were wrong too. For equal times the compounds' differed by 57%, with no sign wrong. With the phonons' own scattering they differed by 39%, with no sign wrong, in the 14 that gave a value. Most of the measurements are of films or were read off figures, and three doubtful ones were left out. Other studies of three of our worst misses, which we looked for only afterwards, differ from those used by up to tenfold and lie nearer to ours, so these figures may overstate our errors up to twofold.", "doubts": ["Some of these results are doubtful; see the notes after them."], "with_the_phonons'_scattering": "Its phonons weren't calculated, so its stability is unchecked too.", "Hall_coefficient_at_295_K_for_assumed_scattering_1e-10_m3_C": {"r²SCAN": {"equal_mean_free_paths": {"field along a": 15.8, "field along c": 2.33, "mean": 11.3}, "equal_relaxation_times": {"field along a": 9.06, "field along c": -3.18, "mean": 4.98}}, "PBEsol": {"equal_mean_free_paths": {"field along a": 14.6, "field along c": 2.54, "mean": 10.6}, "equal_relaxation_times": {"field along a": 8.54, "field along c": -2.18, "mean": 4.96}}, "LAK": {"equal_mean_free_paths": {"field along a": 16.4, "field along c": 2.44, "mean": 11.7}, "equal_relaxation_times": {"field along a": 9.28, "field along c": -3.62, "mean": 4.98}}, "HSE06": {"equal_mean_free_paths": {"field along a": 17.6, "field along c": 6.39, "mean": 13.8}, "equal_relaxation_times": {"field along a": 9.5, "field along c": -1.86, "mean": 5.71}}, "r²SCAN with spin–orbit coupling": {"equal_mean_free_paths": {"field along a": 15.8, "field along c": 2.97, "mean": 11.6}, "equal_relaxation_times": {"field along a": 8.53, "field along c": -2.84, "mean": 4.74}}}, "its_mean_for_equal_paths": {"sign": "All 5 methods with a value have it positive, though they share that assumption.", "range_across_methods_1e-10_m3_C": 3.2, "as_percent_of_their_mean_size": 27.0}, "from_that_mean": {"r²SCAN": {"sign": "as of holes", "Hall_density_1e22_per_cm3": 0.551, "Hall_density_per_atom": 0.0846, "Hall_mobility_for_each_nm_of_path_cm2_V_s": 3.47}, "PBEsol": {"sign": "as of holes", "Hall_density_1e22_per_cm3": 0.591, "Hall_density_per_atom": 0.0907, "Hall_mobility_for_each_nm_of_path_cm2_V_s": 3.46}, "LAK": {"sign": "as of holes", "Hall_density_1e22_per_cm3": 0.533, "Hall_density_per_atom": 0.0818, "Hall_mobility_for_each_nm_of_path_cm2_V_s": 3.44}, "HSE06": {"sign": "as of holes", "Hall_density_1e22_per_cm3": 0.451, "Hall_density_per_atom": 0.0692, "Hall_mobility_for_each_nm_of_path_cm2_V_s": 3.61}, "r²SCAN with spin–orbit coupling": {"sign": "as of holes", "Hall_density_1e22_per_cm3": 0.54, "Hall_density_per_atom": 0.0829, "Hall_mobility_for_each_nm_of_path_cm2_V_s": 3.44}}, "by_band_in_r²SCAN_for_equal_paths": {"about": "The bands near the Fermi level, upwards in energy, but for those with next to no part. Two that a screw axis sticks together on a face of the zone count as one.", "bands": [{"percent_of_the_conductivity": 61.2, "part_of_the_mean_Hall_coefficient_1e-10_m3_C": 19.4}, {"percent_of_the_conductivity": 38.8, "part_of_the_mean_Hall_coefficient_1e-10_m3_C": -8.06}]}, "magnetoresistance": {"about": "The rise of the resistivity in a field, in % and to no finer than 0.001, for equal paths. It depends only on the field times the path. A mean is over fields and currents along x, y and z. These values have no lab check.", "transverse_mean": {"r²SCAN": {"100 T nm": 4.5, "1000 T nm": 74.0}, "PBEsol": {"100 T nm": 4.8, "1000 T nm": 77.0}, "LAK": {"100 T nm": 4.3, "1000 T nm": 72.0}, "HSE06": {"100 T nm": 4.3, "1000 T nm": 73.0}, "r²SCAN with spin–orbit coupling": {"100 T nm": 4.0, "1000 T nm": 73.0}}, "longitudinal_mean": {"r²SCAN": {"100 T nm": 1.2, "1000 T nm": 12.0}, "PBEsol": {"100 T nm": 1.1, "1000 T nm": 12.0}, "LAK": {"100 T nm": 1.2, "1000 T nm": 12.0}, "HSE06": {"100 T nm": 1.2, "1000 T nm": 11.0}, "r²SCAN with spin–orbit coupling": {"100 T nm": 0.94, "1000 T nm": 11.0}}, "in_r²SCAN_at_100_T_nm": {"field along x": {"current along x": 1.3, "current along y": 5.8, "current along z": 3.0}, "field along y": {"current along x": 5.8, "current along y": 1.3, "current along z": 3.0}, "field along z": {"current along x": 4.7, "current along y": 4.7, "current along z": 0.98}}}, "Fermi_surface": {"r²SCAN": {"rho_lambda_1e-16_ohm_m2": {"along a": 30.2, "along c": 39.0, "mean": 32.7}, "mean_speed_1e5_m_s": 6.12, "ballistic_conductance_1e15_S_m2": {"(001)": 0.173, "(100)": 0.221, "(110)": 0.24, "(101)": 0.231, "(111)": 0.244}}, "PBEsol": {"rho_lambda_1e-16_ohm_m2": {"along a": 28.8, "along c": 34.8, "mean": 30.5}, "mean_speed_1e5_m_s": 5.95, "ballistic_conductance_1e15_S_m2": {"(001)": 0.194, "(100)": 0.234, "(110)": 0.255, "(101)": 0.246, "(111)": 0.261}}, "LAK": {"rho_lambda_1e-16_ohm_m2": {"along a": 31.3, "along c": 41.4, "mean": 34.1}, "mean_speed_1e5_m_s": 5.97, "ballistic_conductance_1e15_S_m2": {"(001)": 0.162, "(100)": 0.214, "(110)": 0.23, "(101)": 0.222, "(111)": 0.233}}, "HSE06": {"rho_lambda_1e-16_ohm_m2": {"along a": 35.6, "along c": 45.4, "mean": 38.3}, "mean_speed_1e5_m_s": 6.88, "ballistic_conductance_1e15_S_m2": {"(001)": 0.147, "(100)": 0.19, "(110)": 0.201, "(101)": 0.199, "(111)": 0.206}}, "r²SCAN with spin–orbit coupling": {"rho_lambda_1e-16_ohm_m2": {"along a": 31.3, "along c": 39.3, "mean": 33.6}, "mean_speed_1e5_m_s": 6.0, "ballistic_conductance_1e15_S_m2": {"(001)": 0.172, "(100)": 0.215, "(110)": 0.232, "(101)": 0.225, "(111)": 0.237}}}, "at_0_K": {"Hall_coefficient_1e-10_m3_C": {"r²SCAN": {"equal_mean_free_paths": {"field along a": 19.6, "field along c": 1.81, "mean": 13.7}, "equal_relaxation_times": {"field along a": 10.1, "field along c": -3.1, "mean": 5.67}}}, "largest_change_of_a_component_with_finer_meshes_and_sheets_in_r²SCAN": {"equal_mean_free_paths": {"1e-10_m3_C": 0.074, "percent_of_the_largest_component": 0.4}, "equal_relaxation_times": {"1e-10_m3_C": 0.046, "percent_of_the_largest_component": 0.5}}}, "copper_calculated_likewise": {"Hall_coefficient_at_295_K_1e-10_m3_C": {"with_the_phonons'_scattering": {"r²SCAN": -0.399, "PBEsol": -0.389, "RPBE": -0.477}, "equal_mean_free_paths": {"r²SCAN": -0.357, "PBEsol": -0.358, "LAK": -0.35, "HSE06": -0.375}, "equal_relaxation_times": {"r²SCAN": -0.452, "PBEsol": -0.453, "LAK": -0.444, "HSE06": -0.472}}, "transverse_magnetoresistance_at_100_T_nm_percent": {"r²SCAN": 0.027, "PBEsol": 0.027, "LAK": 0.027, "HSE06": 0.028}}, "structure_in_r²SCAN": {"conventional_cell": {"lengths_A": [5.799, 5.799, 7.3053], "angles_deg": [90.0, 90.0, 90.0]}, "primitive_vectors_A": [[5.799, 0.0, 0.0], [0.0, 5.799, 0.0], [0.0, 0.0, 7.3053]], "fractional_sites": [["La", 0.5, 0.0, 0.0248], ["La", 0.0, 0.5, 0.9752], ["Cu", 0.2726, 0.7726, 0.6725], ["Cu", 0.7274, 0.2274, 0.6725], ["Cu", 0.7274, 0.7726, 0.6725], ["Cu", 0.2726, 0.2274, 0.6725], ["Cu", 0.2274, 0.2726, 0.3275], ["Cu", 0.7726, 0.7274, 0.3275], ["Cu", 0.7726, 0.2726, 0.3275], ["Cu", 0.2274, 0.7274, 0.3275], ["P", 0.5, 0.0, 0.4706], ["P", 0.0, 0.5, 0.5294], ["P", 0.0, 0.0, 0.1563], ["P", 0.5, 0.5, 0.1563], ["P", 0.5, 0.5, 0.8437], ["P", 0.0, 0.0, 0.8437]]}, "notes_on_the_results": {"doubts": ["For a field along at least one axis, the Hall coefficient's sign depends on the scattering."]}, "run_times": ["r²SCAN relaxation of the crystal, with a search for lower electronic states, in our DFT code (16 atoms): 305 s on 32 vCPUs (Intel Xeon).", "r²SCAN Fermi sheets at 295 K, with their orbits in a magnetic field, in our DFT code, in which at least one calculation stopped for want of memory: 166 s on 16 vCPUs (Intel Xeon).", "r²SCAN Fermi sheets at 295 K, with their orbits in a magnetic field, in our DFT code (16 atoms): 62 s on 16 vCPUs (AMD EPYC).", "r²SCAN Fermi sheets at 0 K, with their orbits in a magnetic field, in our DFT code, 2 runs (16 atoms): 79 to 148 s each on 16 vCPUs (Intel Xeon).", "PBEsol Fermi sheets at 295 K, with their orbits in a magnetic field, in our DFT code, in which at least one calculation stopped for want of memory: 239 s on 16 vCPUs (Intel Xeon).", "PBEsol Fermi sheets at 295 K, with their orbits in a magnetic field, in our DFT code (16 atoms): 48 s on 16 vCPUs (AMD EPYC).", "LAK Fermi sheets at 295 K, with their orbits in a magnetic field, in our DFT code, in which at least one calculation stopped for want of memory: 285 s on 16 vCPUs (Intel Xeon).", "LAK Fermi sheets at 295 K, with their orbits in a magnetic field, in our DFT code (16 atoms): 52 s on 16 vCPUs (AMD EPYC).", "HSE06 Fermi sheets at 295 K, with their orbits in a magnetic field, in our DFT code, in which at least one calculation stopped for want of memory: 358 s on 16 vCPUs (Intel Xeon).", "HSE06 Fermi sheets at 295 K, with their orbits in a magnetic field, in our DFT code (16 atoms): 55 s on 16 vCPUs (AMD EPYC).", "r²SCAN with spin–orbit coupling Fermi sheets at 295 K, with their orbits in a magnetic field, in our DFT code, in which at least one calculation stopped for want of memory: 531 s on 16 vCPUs (Intel Xeon).", "r²SCAN with spin–orbit coupling Fermi sheets at 295 K, with their orbits in a magnetic field, in our DFT code (16 atoms): 68 s on 16 vCPUs (AMD EPYC).", "r²SCAN Fermi sheets at 295 K, for the sum over their triangles, in our DFT code (16 atoms): 300 s on 16 vCPUs (AMD EPYC).", "PBEsol Fermi sheets at 295 K, for the sum over their triangles, in our DFT code (16 atoms): 29 s on 16 vCPUs (AMD EPYC).", "LAK Fermi sheets at 295 K, for the sum over their triangles, in our DFT code (16 atoms): 45 s on 16 vCPUs (AMD EPYC).", "HSE06 Fermi sheets at 295 K, for the sum over their triangles, in our DFT code (16 atoms): 427 s on 16 vCPUs (Intel Xeon).", "r²SCAN with spin–orbit coupling Fermi sheets at 295 K, for the sum over their triangles, in our DFT code (16 atoms): 131 s on 16 vCPUs (AMD EPYC)."]}